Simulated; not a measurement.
{"formula": "Mg7Ir2Au2", "space_group": "P-1", "property": "electric field gradients and quadrupole couplings", "method": {"name": "r²SCAN", "program": "dft", "known_error": "These runs use's own PAW data, which differ from the ground state's."}, "notes": ["The gradients are for atoms at rest. Vzz is the tensor's principal value of largest size. A coupling is the size of eQVzz/h, for the isotope's tabulated quadrupole moment Q (Stone, IAEA, INDC(NDS)-0833, 2021). A site's number counts its element's sites in the structure's order.", "Spin–orbit coupling is left out, which can move the gradients at and beside Ir and Au. In our tests it moved some heavy elements' by next to nothing, and Bi's in Bi₂Se₃ by over half."], "caution": "Some of these results are doubtful; see the notes after them.", "structure": {"cell": {"a": 5.255, "b": 6.282, "c": 6.804, "alpha": 92.54, "beta": 108.94, "gamma": 107.41}, "sites": [["Mg", "1a", 0, 0, 0], ["Mg", "2i", 0.1544, 0.6977, 0.3885], ["Mg", "2i", 0.417, 0.0223, 0.7816], ["Mg", "2i", 0.4822, 0.4644, 0.2072], ["Ir", "2i", 0.1371, 0.6488, 0.9222], ["Au", "2i", 0.2063, 0.1837, 0.4226]], "relaxed_in": "r²SCAN", "starting_structure": "a calculated one from the Alexandria database"}, "values": {"sites": {"Mg1": {"Vzz_1e21_V_per_m2": -4.09, "asymmetry": 0.62, "isotope": "25Mg", "quadrupole_coupling_size_MHz": 19.7, "highest_NQR_line_MHz": 5.54}, "Mg2": {"Vzz_1e21_V_per_m2": -1.27, "asymmetry": 0.95, "isotope": "25Mg", "quadrupole_coupling_size_MHz": 6.11, "highest_NQR_line_MHz": 1.63}, "Mg3": {"Vzz_1e21_V_per_m2": 2.45, "asymmetry": 0.15, "isotope": "25Mg", "quadrupole_coupling_size_MHz": 11.8, "highest_NQR_line_MHz": 3.53}, "Mg4": {"Vzz_1e21_V_per_m2": -1.78, "asymmetry": 0.67, "isotope": "25Mg", "quadrupole_coupling_size_MHz": 8.58, "highest_NQR_line_MHz": 2.4}, "Ir": {"Vzz_1e21_V_per_m2": -4.65, "asymmetry": 0.87, "isotope": "191Ir", "quadrupole_coupling_size_MHz": 91.7, "highest_NQR_line_MHz": 51.3}, "Au": {"Vzz_1e21_V_per_m2": -22.7, "asymmetry": 0.4, "Vzz_axis": "towards a neighbouring Ir", "isotope": "197Au", "quadrupole_coupling_size_MHz": 301, "highest_NQR_line_MHz": 154}}}, "ground_state": {"method": "r²SCAN", "program": "dft", "energy_above_hull_meV_per_atom": 62, "magnetic_order": "none"}, "notes_on_the_results": {"notes": ["By Löwdin's projections in the DFT code, Au's d orbitals hold 9.82 electrons, and dxy + dx²−y² − (dxz + dyz)/2 − dz² is +0.02, with z along the axis of Vzz. These counts move charge from anions to cations, so they compare only between sites with like neighbours, and to about 0.03 electron. A positive imbalance makes Vzz more positive, but uneven p orbitals, which aren't counted, often outweigh it.", "The gradient at Au is less sure than the known error says. Those of linear gold(I) were 11 to 38% too small, and those of square-planar gold(III) up to 1.9 mm/s off, most of all where the measured one is near zero.", "The gradient at Ir is less sure than the known error says.", "At Mg1, Mg2, Mg3, Mg4 and Ir, a coarser mesh of k-points may change the gradient by up to a quarter, or by 0.04 × 10²¹ V/m² where it is small.", "Where the asymmetry is near 1, Vzz's sign and axis say little."]}, "run_times": {"this_property": ["r²SCAN single point with electric field gradients (11 atoms, 960 k-points): 97 s on 16 vCPUs (Intel Xeon).", "r²SCAN single point with electric field gradients on a coarser k-mesh as a check (11 atoms, 480 k-points): 2.4 min on 4 vCPUs (Intel Xeon).", "r²SCAN single point (11 atoms, 480 k-points): 30 s on 16 vCPUs (AMD EPYC).", "Together these used 44 vCPU-minutes."]}}